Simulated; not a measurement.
{"formula": "Cs2ZnGe3Se8", "space_group": "P2_12_12_1", "property": "the band gap as a Kohn–Sham gap plus an explicit derivative discontinuity", "method": {"name": "the GLLB-SC potential, starting from the crystal as relaxed in r²SCAN+rVV10", "program": "GPAW 26.7.0", "run_in": "GLLB-SC", "in_general": "Kuisma and colleagues' potential (2010) models exact exchange, and jumps when an electron is added. It runs self-consistently on the ground state's structure, in any antiferromagnetic order, without spin–orbit coupling. Against measured gaps (Tran and Blaha's list, 2017), at measured cells, ours err by 0.35 eV without bias for 29 common s–p semiconductors. They average 0.8 eV too high for 19 wide-gap insulators, and 0.9 too low for four copper(I) compounds. GPAW gives the levels and the discontinuity, and our own scripts find the band edges. Any check in JDFTx uses pseudopotentials from an atomic solver of our own, since it can't read GPAW's files."}, "structure": {"cell": {"a": 7.578, "b": 12.493, "c": 17.674}, "sites": [["Cs", "4a", 0.2462, 0.1837, 0.3488], ["Cs", "4a", 0.2475, 0.1213, 0.9472], ["Zn", "4a", 0.0094, 0.9985, 0.6522], ["Ge", "4a", 0.009, 0.5196, 0.3474], ["Ge", "4a", 0.2368, 0.5519, 0.6782], ["Ge", "4a", 0.2373, 0.5622, 0.017], ["Se", "4a", 0.0037, 0.8947, 0.0478], ["Se", "4a", 0.0062, 0.902, 0.2612], ["Se", "4a", 0.0157, 0.115, 0.7647], ["Se", "4a", 0.0201, 0.1176, 0.5406], ["Se", "4a", 0.2374, 0.3662, 0.6422], ["Se", "4a", 0.2406, 0.1282, 0.1505], ["Se", "4a", 0.2402, 0.374, 0.8444], ["Se", "4a", 0.2401, 0.3766, 0.0521]], "relaxed_in": "r²SCAN+rVV10", "starting_structure": "a measured one from the Crystallography Open Database"}, "values": {"band_gap_in_GLLB-SC_in_eV": 2.63, "excess_of_the_least_direct_gap_over_the_band_gap_in_GLLB-SC_in_eV": 0}, "notes_on_the_results": {"notes": ["Band gap in GLLB-SC, by GPAW, on the structure that r²SCAN+rVV10 gave: 2.63 eV, direct, at a point near k = (0, 0.16, 0). Here k is in the reciprocal axes of the conventional cell.", "The Kohn–Sham levels lie 1.84 eV apart, and the derivative discontinuity raises the empty ones by 0.79 eV.", "Band gap in r²SCAN+rVV10 itself, by our DFT code in the ground state: 1.71 eV, direct, at a point near k = (0, 0.17, 0)."]}, "run_times": {"this_calculation": ["GPAW, GLLB-SC ground state and band-edge search (56 atoms, 8 k-points): 3.1 h on 16 vCPUs (AMD EPYC)."]}}